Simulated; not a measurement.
{"formula": "Sr2Co2O5", "space_group": "Ima2", "property": "the elastic constants, and the bulk, shear and Young's moduli", "method": {"name": "small strains, starting from the crystal as relaxed in vdW-DF2", "program": "VASP 6.6.1", "run_in": "vdW-DF2", "as_run": ["VASP strained the relaxed crystal, in vdW-DF2."], "in_general": "The cell is strained slightly along each independent direction, its atoms are relaxed, and the elastic constants are read from the stresses, in the ground state's own method and magnetic order. The moduli are Hill's means for a dense polycrystal at 0 K. They say how a perfect crystal gives at first, and nothing of when it yields or breaks. Our DFT code, VASP or ABINIT gives the forces and stresses, and our own scripts fit the constants to them. Outside our DFT code they also relax the atoms, and they correct VASP's stress for its cutoff.", "caveats": ["The ground state's runs didn't search the filling of the open d or f shell, so a state of lower energy, perhaps with a gap, may have been missed."]}, "notes": ["VASP strained the relaxed crystal, in vdW-DF2."], "structure": {"cell": {"a": 16.639, "b": 5.556, "c": 5.465}, "sites": [["Sr", "8c", 0.1112, 0.0094, 0], ["Co", "4a", 0, 0, 0.4971], ["Co", "4b", 0.25, 0.5615, 0.0368], ["O", "4b", 0.25, 0.612, 0.3954], ["O", "8c", 0.0041, 0.7488, 0.2486], ["O", "8c", 0.1446, 0.0302, 0.4864]], "relaxed_in": "vdW-DF2", "starting_structure": "a measured one from the Crystallography Open Database"}, "values": {"bulk_modulus_in_GPa": null, "shear_modulus_in_GPa": null, "Young's_modulus_in_GPa": null}, "notes_on_the_results": {"notes": ["Stiffness: no result. A strained cell's calculation didn't finish."]}, "run_times": {"this_calculation": ["The learned potential PET-OMat, finite-difference Hessian to precondition DFT's relaxation (18 atoms): 15 s on 4 vCPUs (AMD EPYC).", "VASP, vdW-DF2 relaxation in a fixed cell for the elastic constants, unfinished (18 atoms, 11×11×11 k-mesh, spin-polarised): 10 h on 32 vCPUs (AMD EPYC).", "Together these used 320 vCPU-hours."]}}